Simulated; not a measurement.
{"material": "amorphous HfMgO₃ on GaN", "family": "amorphous insulators on GaN and silicon carbide", "design": {"channel": "GaN", "host": "Mg", "guest": "Hf", "share": 0.5, "nitrogen": 0}, "what": "one cell of amorphous HfMgO₃", "formula": "Hf22Mg22O66", "method": "Quenched from the melt with the learned potential PET-MAD, which also gave the vibrations, and relaxed with its cell in r²SCAN (our DFT code). The gap with vibrations is from one snapshot, so its difference from the gap at rest is noisy. A gap is at Γ. It passes over one filled level for every 20 anions, and up to as many empty ones that are spread over fewer than ten atoms. The optical permittivity is from r²SCAN in VASP.", "check_against_measurements": {"summary": "Barriers for holes were compared with 18 photoemission values from three groups, mostly of simple oxides on GaN. A change of insulator within one group's values was 0.63 eV off, against 1.03 eV for predicting no change, but among the metal oxides alone it was hardly better than predicting no change. Barriers for electrons failed the same check (1.6 eV off, no better than no change), and oxynitrides, the interface's own dipole and the other properties are unchecked.", "properties": {"barrier for holes": {"bar": "missed, with an error in a change of 0.63 eV, where 0.5 was allowed and predicting no change gives 1.03", "least_change_taken_as_resolved": "0.65 eV"}}, "failed": {"barrier for electrons": "an error in a change of 1.63 eV, against a bar of 0.50 and 1.60 for predicting no change"}}, "known_limit": "Against 12 measured cases on GaN and SiC, ten of this method's conduction edges were within about 0.8 eV, as often high as low. MgO's was about 3 eV too low, and that of an oxide of Al and Ti 1.5 eV too high. So a change in the barrier for electrons between insulators was no better than predicting none.", "caveats": ["By our own rule, a cell is partly crystallised if its cations' strongest Bragg peak is over half a perfect crystal's. Glassy ones have 0.15 to 0.4 of it, and some lie between.", "The hybrid's gaps of these glasses can miss those of real films by about 2 eV either way. Silica's is 9.9 eV against a measured 8.9 (Afanas'ev and Stesmans, 2000), and MgO's barriers on GaN are 2.3 eV for holes and 0.1 for electrons, against a measured 1.2 and 2.8 (Supardan and colleagues, 2019)."], "quench_ps": 14.7, "partly_crystallised": false, "density_g_cm3": 6.969, "optical_permittivity_zz": 3.647, "gap_ev": {"r2scan": 4.294, "hse06": 5.322, "dielectric_dependent_pbe0": 6.292, "dielectric_dependent_pbe0_with_vibrations": 6.124}, "cations": {"Hf": {"anions_around": 6.682, "median_bond_angstrom": 2.126}, "Mg": {"anions_around": 4.864, "median_bond_angstrom": 2.031}}, "largest_force_left_ev_angstrom": 0.043, "structure_from_learned_potential": {"lattice_angstrom": [[10.957, 0.0, 0.0], [0.0, 10.957, 0.0], [0.0, 0.0, 10.957]], "sites_fractional": [["Hf", 0.5268, 0.8957, 0.5942], ["O", 0.4615, 0.5335, 0.8061], ["O", 0.4036, 0.3799, 0.5923], ["Hf", 0.7973, 0.3453, 0.5959], ["O", 0.8822, 0.3076, 0.9547], ["O", 0.8355, 0.7775, 0.4771], ["O", 0.4854, 0.7328, 0.0119], ["Mg", 0.0955, 0.3183, 0.5948], ["O", 0.7539, 0.6985, 0.2636], ["O", 0.2519, 0.5246, 0.2906], ["O", 0.8441, 0.218, 0.172], ["O", 0.8388, 0.5067, 0.0917], ["O", 0.2882, 0.2739, 0.2244], ["O", 0.6115, 0.3941, 0.9538], ["Mg", 0.5732, 0.7776, 0.8489], ["Hf", 0.6674, 0.039, 0.0803], ["Mg", 0.8775, 0.6031, 0.5099], ["O", 0.6945, 0.1357, 0.9296], ["Hf", 0.3818, 0.7025, 0.4218], ["Mg", 0.261, 0.0182, 0.5512], ["O", 0.6626, 0.0507, 0.2917], ["Hf", 0.5119, 0.2381, 0.5967], ["Hf", 0.7289, 0.3582, 0.0972], ["O", 0.1776, 0.3762, 0.7511], ["Mg", 0.1541, 0.9935, 0.9925], ["O", 0.0551, 0.848, 0.9324], ["O", 0.6625, 0.6264, 0.9117], ["O", 0.1816, 0.3761, 0.4553], ["O", 0.7441, 0.4925, 0.5079], ["Mg", 0.841, 0.6021, 0.8964], ["Mg", 0.6435, 0.4854, 0.7914], ["O", 0.0557, 0.3479, 0.2008], ["O", 0.5809, 0.2143, 0.1281], ["O", 0.8613, 0.9963, 0.7751], ["Hf", 0.0504, 0.0583, 0.7272], ["Hf", 0.8726, 0.8793, 0.9263], ["O", 0.0068, 0.4827, 0.6019], ["Mg", 0.0345, 0.6471, 0.716], ["O", 0.1296, 0.1459, 0.5886], ["O", 0.9837, 0.9508, 0.5856], ["O", 0.3717, 0.7628, 0.2531], ["Mg", 0.9907, 0.0991, 0.4626], ["Hf", 0.4743, 0.5283, 0.9877], ["O", 0.2924, 0.572, 0.0204], ["O", 0.8815, 0.7483, 0.7719], ["Hf", 0.4024, 0.1862, 0.1026], ["Hf", 0.7138, 0.8777, 0.3578], ["Mg", 0.6504, 0.5288, 0.3378], ["Mg", 0.1978, 0.7265, 0.2146], ["O", 0.12, 0.3452, 0.9793], ["Hf", 0.1584, 0.6875, 0.9545], ["O", 0.2475, 0.8361, 0.0559], ["O", 0.0359, 0.7011, 0.5512], ["Mg", 0.5802, 0.2476, 0.8638], ["Hf", 0.1287, 0.5557, 0.4553], ["Hf", 0.0324, 0.8422, 0.4291], ["O", 0.2106, 0.6753, 0.7786], ["Hf", 0.3609, 0.4037, 0.412], ["O", 0.6854, 0.8734, 0.9566], ["O", 0.7323, 0.3812, 0.2811], ["O", 0.2146, 0.9784, 0.7434], ["O", 0.0137, 0.7995, 0.2437], ["O", 0.094, 0.6072, 0.1177], ["O", 0.2839, 0.1243, 0.9684], ["O", 0.4459, 0.0619, 0.5419], ["O", 0.9406, 0.2449, 0.7122], ["O", 0.4373, 0.193, 0.7739], ["O", 0.0301, 0.1106, 0.9063], ["O", 0.6919, 0.9644, 0.5315], ["O", 0.8294, 0.4668, 0.7688], ["O", 0.3717, 0.3577, 0.0189], ["O", 0.5882, 0.547, 0.1424], ["Mg", 0.2907, 0.8168, 0.7187], ["O", 0.6499, 0.7915, 0.6866], ["Mg", 0.3901, 0.037, 0.8467], ["Mg", 0.8443, 0.1639, 0.8504], ["Mg", 0.4993, 0.0894, 0.3598], ["O", 0.2911, 0.5815, 0.5401], ["O", 0.1853, 0.732, 0.3902], ["Mg", 0.9196, 0.3735, 0.3123], ["Mg", 0.2708, 0.2829, 0.8752], ["O", 0.6074, 0.8648, 0.1815], ["O", 0.4816, 0.5465, 0.3939], ["O", 0.8552, 0.7285, 0.0366], ["O", 0.4856, 0.0193, 0.0172], ["O", 0.9639, 0.549, 0.3514], ["O", 0.3772, 0.0408, 0.2317], ["O", 0.4487, 0.8858, 0.7704], ["Hf", 0.0005, 0.3945, 0.8299], ["Hf", 0.2115, 0.4302, 0.1326], ["O", 0.1444, 0.9973, 0.403], ["O", 0.0926, 0.0747, 0.1483], ["Mg", 0.7469, 0.2045, 0.345], ["O", 0.892, 0.9749, 0.3591], ["Hf", 0.003, 0.224, 0.0747], ["O", 0.9089, 0.26, 0.4515], ["Hf", 0.6672, 0.7091, 0.0868], ["Hf", 0.9242, 0.6365, 0.1896], ["Mg", 0.3181, 0.5023, 0.702], ["Hf", 0.8129, 0.8646, 0.6411], ["O", 0.5508, 0.802, 0.4328], ["O", 0.4622, 0.2551, 0.4047], ["O", 0.0223, 0.572, 0.8811], ["O", 0.6452, 0.3194, 0.7118], ["Hf", 0.4203, 0.8709, 0.1191], ["O", 0.6787, 0.2282, 0.5115], ["O", 0.3476, 0.8388, 0.5517], ["Mg", 0.213, 0.1059, 0.2764], ["Mg", 0.9642, 0.9659, 0.2002], ["O", 0.8524, 0.992, 0.0709]]}, "structure_after_r2scan": {"lattice_angstrom": [[10.949, -0.015, -0.046], [-0.015, 10.811, -0.153], [-0.046, -0.153, 11.11]], "sites_fractional": [["Hf", 0.5275, 0.8915, 0.594], ["O", 0.4617, 0.5307, 0.8071], ["O", 0.4007, 0.3784, 0.5919], ["Hf", 0.7991, 0.3462, 0.5968], ["O", 0.8799, 0.307, 0.955], ["O", 0.8369, 0.7768, 0.4761], ["O", 0.4875, 0.7292, 0.0111], ["Mg", 0.1003, 0.3221, 0.596], ["O", 0.757, 0.7017, 0.2617], ["O", 0.2547, 0.526, 0.2941], ["O", 0.8405, 0.2245, 0.1733], ["O", 0.8361, 0.5121, 0.0856], ["O", 0.2894, 0.2771, 0.225], ["O", 0.61, 0.3905, 0.9514], ["Mg", 0.5745, 0.7758, 0.8478], ["Hf", 0.6694, 0.0399, 0.0799], ["Mg", 0.8812, 0.6033, 0.5102], ["O", 0.6924, 0.1317, 0.9299], ["Hf", 0.3799, 0.6994, 0.4157], ["Mg", 0.2615, 0.018, 0.5531], ["O", 0.661, 0.0518, 0.295], ["Hf", 0.511, 0.2373, 0.5964], ["Hf", 0.722, 0.3664, 0.0998], ["O", 0.1768, 0.3757, 0.7551], ["Mg", 0.1533, 0.9948, 0.9945], ["O", 0.0561, 0.8471, 0.9316], ["O", 0.6666, 0.6253, 0.9097], ["O", 0.1793, 0.3727, 0.452], ["O", 0.7445, 0.4956, 0.5148], ["Mg", 0.8439, 0.6037, 0.8942], ["Mg", 0.6451, 0.4807, 0.7942], ["O", 0.0538, 0.3527, 0.1986], ["O", 0.5817, 0.2165, 0.131], ["O", 0.8603, 0.9956, 0.7752], ["Hf", 0.0505, 0.0599, 0.7266], ["Hf", 0.8742, 0.8813, 0.9257], ["O", 0.0081, 0.4847, 0.5962], ["Mg", 0.0347, 0.6437, 0.7156], ["O", 0.1312, 0.1473, 0.5928], ["O", 0.9807, 0.9545, 0.5842], ["O", 0.3702, 0.7667, 0.2526], ["Mg", 0.989, 0.1019, 0.4661], ["Hf", 0.4729, 0.5262, 0.9854], ["O", 0.2923, 0.5703, 0.0201], ["O", 0.8816, 0.7463, 0.771], ["Hf", 0.403, 0.1855, 0.1035], ["Hf", 0.7144, 0.8789, 0.3591], ["Mg", 0.6533, 0.5351, 0.3503], ["Mg", 0.1945, 0.7368, 0.2142], ["O", 0.1205, 0.3425, 0.982], ["Hf", 0.1607, 0.6857, 0.9541], ["O", 0.2484, 0.8372, 0.0557], ["O", 0.0403, 0.7064, 0.5547], ["Mg", 0.5787, 0.2417, 0.8612], ["Hf", 0.129, 0.5565, 0.4545], ["Hf", 0.0309, 0.843, 0.4295], ["O", 0.2132, 0.6704, 0.7803], ["Hf", 0.3592, 0.4005, 0.4126], ["O", 0.6874, 0.873, 0.9579], ["O", 0.7337, 0.3912, 0.2827], ["O", 0.2142, 0.976, 0.7391], ["O", 0.0149, 0.8024, 0.243], ["O", 0.0961, 0.6081, 0.1171], ["O", 0.2844, 0.1221, 0.9683], ["O", 0.4469, 0.0589, 0.542], ["O", 0.9409, 0.2426, 0.7117], ["O", 0.4342, 0.1901, 0.7719], ["O", 0.0302, 0.111, 0.9056], ["O", 0.6916, 0.9643, 0.5361], ["O", 0.8324, 0.4632, 0.7684], ["O", 0.3726, 0.3557, 0.0215], ["O", 0.5921, 0.542, 0.136], ["Mg", 0.2891, 0.8115, 0.713], ["O", 0.6504, 0.7889, 0.6861], ["Mg", 0.3858, 0.0334, 0.8444], ["Mg", 0.8372, 0.1657, 0.8453], ["Mg", 0.4961, 0.0829, 0.3606], ["O", 0.292, 0.5812, 0.5388], ["O", 0.1827, 0.7325, 0.3884], ["Mg", 0.9202, 0.3725, 0.3128], ["Mg", 0.2716, 0.2815, 0.8773], ["O", 0.6095, 0.8645, 0.1799], ["O", 0.4821, 0.5431, 0.3929], ["O", 0.8596, 0.7329, 0.0377], ["O", 0.4856, 0.0172, 0.0188], ["O", 0.9638, 0.5528, 0.35], ["O", 0.3756, 0.0407, 0.2297], ["O", 0.4483, 0.8814, 0.7681], ["Hf", 0.0016, 0.3893, 0.8359], ["Hf", 0.2117, 0.432, 0.1341], ["O", 0.143, 0.0001, 0.403], ["O", 0.092, 0.0775, 0.1497], ["Mg", 0.7384, 0.2127, 0.343], ["O", 0.8899, 0.975, 0.3594], ["Hf", 0.9974, 0.2237, 0.0745], ["O", 0.907, 0.2628, 0.4516], ["Hf", 0.672, 0.7068, 0.0845], ["Hf", 0.9265, 0.6368, 0.189], ["Mg", 0.3169, 0.5041, 0.7023], ["Hf", 0.8126, 0.8627, 0.6416], ["O", 0.5511, 0.7993, 0.4306], ["O", 0.4593, 0.2499, 0.4059], ["O", 0.0234, 0.5707, 0.8807], ["O", 0.6485, 0.311, 0.7144], ["Hf", 0.4223, 0.8691, 0.119], ["O", 0.6759, 0.2342, 0.5086], ["O", 0.3482, 0.8351, 0.5498], ["Mg", 0.213, 0.1097, 0.278], ["Mg", 0.9631, 0.9683, 0.2023], ["O", 0.8563, 0.9984, 0.0703]]}, "run_times": ["r²SCAN and HSE06 on the channel's crystal in our DFT code (4 atoms): 11 s on 16 vCPUs (Intel Xeon).", "melt, quench and vibrations of the glass with PET-MAD, 6 runs (110 atoms): 1,648 to 2,528 s each on 4 vCPUs (AMD EPYC).", "r²SCAN relaxation of the glass in our DFT code, 6 runs (110 atoms): 123 to 495 s each on 16 vCPUs (AMD EPYC, Intel Xeon).", "levels of the glass in our DFT code, once with HSE06 and twice with dielectric-dependent PBE0, 6 runs (110 atoms): 381 to 506 s each on 16 vCPUs (AMD EPYC).", "melt and quench of the insulator on the channel with PET-MAD, 10 runs (292 atoms): 868 to 1,559 s each on 16 vCPUs (AMD EPYC, Intel Xeon).", "r²SCAN relaxation of the stack in our DFT code, 10 runs (382 atoms): 396 to 1,047 s each on 16 vCPUs (AMD EPYC, Intel Xeon)."]}